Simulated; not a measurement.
{"conductor": "Al3Sc (L12)", "grain_boundary": "asymmetric 35.4° boundary (1 -4 1)/(-11 -4 5) (Σ27)", "guest": "Al in place of Sc", "series": ["Al in place of Sc at the asymmetric 35.4° boundary (1 -4 1)/(-11 -4 5) (Σ27) of Al3Sc (L12)", "3.76 guests per nm² at the asymmetric 35.4° boundary (1 -4 1)/(-11 -4 5) (Σ27) of Al3Sc (L12)"], "method_of_the_energies": "Plane-wave PAW DFT in our DFT code, at 0 K, without vibrations or spin–orbit coupling. The periodic cell has 388 atoms, and two boundaries about 16 Å apart, which an inversion makes alike. r²SCAN relaxed its atoms (to 0.015 eV/Å, on a coarser mesh, and without the program's test for saddles) and its third vector. The energies are single points on a mesh of 10 k-points in the whole zone, in a single layer along the normal, with a Gaussian smearing of 0.15 eV extrapolated to none, and with the search for lower electronic states on. Those in PBEsol and RPBE are on r²SCAN's structures, scaled evenly to each method's own bulk volume. The plane waves fade out smoothly around 450 eV in r²SCAN, 450 eV in PBEsol and 450 eV in RPBE. The segregation energy is the mean cost of moving a guest to the boundary from the perfect crystal, so a negative one favours the boundary. In the perfect crystal the guest is the same antisite, which needn't be the way in which the crystal takes up that excess. That cell is fixed, and has 144 sites and 56 k-points. Any of the host's formula units that are gained or lost count at the bulk's energy. The clean boundary has the same cutoffs and k-points.", "method_of_the_resistance": "Landauer transmission at zero bias between two semi-infinite perfect crystals, from plane-wave PAW DFT in our DFT code, in r²SCAN, PBEsol and LAK (the meta-GGA of Lebeda, Aschebrock and Kümmel), all on one structure. The junction's potential comes from a slab of 570 atoms, with about 15 Å or more of each crystal, k-points that span 38 Å or more, a Gaussian smearing of 0.1 eV and no search for lower electronic states. Each crystal's potential comes from a bulk run of its own. The plane waves fade out smoothly around 330 eV in r²SCAN, 300 eV in PBEsol and 570 eV in LAK. The conductance per area, G, is averaged over the electrons' energies at 300 K, with the atoms at rest, and is summed over 26 inequivalent k-points in r²SCAN, on a fixed mesh of 8×6. With G₁ and G₂ the perfect crystals' ballistic conductances, the specific resistance is 1/G − (1/G₁ + 1/G₂)/2, a formula that takes the arriving electrons' directions to be randomised. 1 fΩ m² is 10⁻¹⁵ Ω m². The junction is one boundary of the periodic cell, cut midway to the next on each side, and not relaxed again. The program's second, refined self-consistent run was left out.", "structure_found_by": "The clean boundary is the lowest that r²SCAN relaxed after a search on learned potentials. Each of its repeats was given 8 guests. 4 independent searches, and one more from their best, made 6,578 trials on the learned NEP89 and PET-MAD-XS, many with annealing, that varied the guests' places and the host's atoms. The learned PET-MAD ranked the best, and another learned potential annealed the lowest again. r²SCAN relaxed 18 candidates, and this is the lowest that ended soundly, as the relaxation's mesh ranked them. No larger repeat was tried, and the search kept the boundary to a layer about 10 Å thick. The host could rebuild, so the added resistance includes any change of the host's own form, and the segregation energy any gain that the clean boundary's search had missed. A guest here is one more Al atom and one Sc atom fewer, on no fixed site.", "tests": "For three lone O and C atoms at such boundaries in Ru and Cu, finer meshes at the boundary changed the segregation energy by at most 0.025 eV (2.5%). A finer sum over k-points, with 15 Å of each crystal in place of 11, changed the added resistance by at most 3% of itself. Thicker grains weren't tested with a guest. Without one, grains about 1.7 times as thick changed the resistance by 7% in MoSi2, by 4% in Cu and by under 2% in seven other conductors. On 15 ordered grain boundaries in 11 conductors, 25 Å of each crystal in the slab changed the resistance by at most 0.5%. As a second code, SIESTA with TBtrans repeated 21 of our smaller general boundaries and faults in PBEsol, on the same structures and by the same formula. Of those, 9 had guests, and all were drawn at random. Our DFT code's whole resistance differed from SIESTA's by a median 0.9%, and by at most 19%.", "lab_check": "We found no usable measurement of what a known amount of an impurity adds to a boundary's resistance. On elemental metals' clean boundaries this method missed its lab check, as in earlier studies, since real polycrystals resisted up to several times as much. These energies haven't been compared with measurements.", "geometry": {"chosen": "At random, from the boundaries with unlike planes on the two sides that fit a small periodic cell, are turned by over 15° and lie over 10° from a symmetric one, leaving out those near Σ3 to Σ11. It stands for a general boundary, but isn't a draw from a real film's.", "lower grain": {"plane": "(1 -4 1)", "along_x": "[-1 -1 -3]"}, "upper grain": {"plane": "(-11 -4 5)", "along_x": "[-1 -1 -3]"}, "disorientation_deg": 35.4, "that_smallest_equivalent_rotation's_axis_from_the_boundary's_normal_deg": 18, "sigma": 27, "largest_strain_of_either_grain_in_the_plane_percent": 0.0, "r²SCAN_lattice_constants_A": [4.087, 4.087, 4.087]}, "doubts": ["The added resistance includes any change of the host's own form, which wasn't told apart from the guests' effect."], "guests_per_nm2": 3.76, "Al_atoms_beyond_the_formula's_per_nm2": 15.0, "segregation_energy_eV": {"r²SCAN": -1.2, "PBEsol": -1.14, "RPBE": -1.0}, "resistance": {"r²SCAN": {"specific_resistance_fOhm_m2": 1.74, "conductance_per_fOhm_m2": 0.2861, "perfect_crystal's_ballistic_conductance_per_fOhm_m2": {"lower grain": 0.577, "upper grain": 0.565}, "percent_of_channels_reflected": {"lower grain": 50.4, "upper grain": 49.3}, "percent_that_must_reflect_for_want_of_a_channel_at_the_same_wavevector_of_this_cell": {"lower grain": 6.0, "upper grain": 4.0}, "change_in_the_resistance_on_every_other_k_point_percent": 0.3}, "PBEsol": {"specific_resistance_fOhm_m2": 1.72, "conductance_per_fOhm_m2": 0.2889, "perfect_crystal's_ballistic_conductance_per_fOhm_m2": {"lower grain": 0.579, "upper grain": 0.568}, "percent_of_channels_reflected": {"lower grain": 50.1, "upper grain": 49.1}, "percent_that_must_reflect_for_want_of_a_channel_at_the_same_wavevector_of_this_cell": {"lower grain": 6.0, "upper grain": 4.0}, "change_in_the_resistance_on_every_other_k_point_percent": 0.2}, "LAK": {"specific_resistance_fOhm_m2": 1.76, "conductance_per_fOhm_m2": 0.2844, "perfect_crystal's_ballistic_conductance_per_fOhm_m2": {"lower grain": 0.576, "upper grain": 0.563}, "percent_of_channels_reflected": {"lower grain": 50.6, "upper grain": 49.5}, "percent_that_must_reflect_for_want_of_a_channel_at_the_same_wavevector_of_this_cell": {"lower grain": 6.0, "upper grain": 4.0}, "change_in_the_resistance_on_every_other_k_point_percent": 0.0}}, "its_range_across_methods_as_percent_of_their_mean": 2.4, "resistivity_that_one_such_boundary_across_a_line_every_10_nm_would_add_uOhm_cm": {"r²SCAN": 17.4, "PBEsol": 17.2, "LAK": 17.6}, "the_clean_boundary": {"r²SCAN_energy_J_m2": 1.17, "specific_resistance_fOhm_m2": {"r²SCAN": 1.77, "PBEsol": 1.74, "LAK": 1.78}}, "added_resistance": {"fOhm_m2": {"r²SCAN": -0.023, "PBEsol": -0.026, "LAK": -0.023}, "as_percent_of_the_clean": {"r²SCAN": -1.3, "PBEsol": -1.5, "LAK": -1.3}, "agreement": "It's within our margin of 1.5% in every method.", "fOhm_m2_on_every_other_k_point": {"r²SCAN": -0.017, "PBEsol": -0.022, "LAK": -0.017}}, "the_boundary": {"about": "In r²SCAN, against the perfect crystal with as many atoms, so that the excess volume and the changes in pairs include the change of composition. An atom is disturbed if its dozen or so nearest neighbours lie, as a root mean square, over 0.29 Å from their places on either side, where one of the wrong element counts as missing. A guest's neighbours reach to 1.25 times its shortest bond to another element, allowing for the atoms' sizes.", "the_guest_in_the_bulk": {"sort": "in an atom's place", "neighbours_A": [["Al", 2.84], ["Al", 2.84], ["Al", 2.84], ["Al", 2.84], ["Al", 2.84], ["Al", 2.84], ["Al", 2.84], ["Al", 2.84], ["Al", 2.84], ["Al", 2.84], ["Al", 2.84], ["Al", 2.84], ["Sc", 4.11], ["Sc", 4.11], ["Sc", 4.11], ["Sc", 4.11], ["Sc", 4.11], ["Sc", 4.11]], "Voronoi_volume_A3": 16.2}, "with_the_guests": {"repeat's_area_A2": 212.6, "excess_volume_A3_per_A2": 0.41, "disturbed_atoms_per_nm2": 38.1, "thickness_of_their_layer_A": 8.5, "change_in_pairs_within_3.49_A_per_nm2": {"Al–Al": 24.9, "Al–Sc": -43.8, "Sc–Sc": 0.0}, "shortest_distances_A": {"Al–Al": {"here": 2.49, "in_the_bulk": 2.89}, "Al–Sc": {"here": 2.73, "in_the_bulk": 2.89}, "Sc–Sc": {"here": 3.87, "in_the_bulk": 4.09}}, "roomiest_hole's_distance_to_its_atoms_A": {"here": 2.38, "in_the_bulk": 2.04}}, "clean": {"repeat's_area_A2": 212.6, "excess_volume_A3_per_A2": 0.44, "disturbed_atoms_per_nm2": 32.5, "thickness_of_their_layer_A": 7.0, "change_in_pairs_within_3.49_A_per_nm2": {"Al–Al": -8.9, "Al–Sc": -9.4, "Sc–Sc": 3.3}, "shortest_distances_A": {"Al–Al": {"here": 2.54, "in_the_bulk": 2.89}, "Al–Sc": {"here": 2.73, "in_the_bulk": 2.89}, "Sc–Sc": {"here": 3.22, "in_the_bulk": 4.09}}, "roomiest_hole's_distance_to_its_atoms_A": {"here": 2.42, "in_the_bulk": 2.04}}}, "structure": {"repeat_in_the_plane_A": [[13.5538, 0.0, 0.0], [-6.1608, 15.6828, 0.0]], "lower_crystal": {"fills_the_heights_below_A": -0.241, "vectors_A": [[2.4643, 5.2276, 0.0], [-11.0895, 5.2276, 0.0], [-3.6965, -1.4521, 0.9632]], "atoms_A": [["Sc", 1.848, 11.907, -0.963], ["Al", -0.616, 11.472, -2.408], ["Al", -0.616, 13.069, 0.0], ["Al", 0.616, 14.085, -2.408]]}, "atoms_between_A": [["Sc", 9.244, 5.225, -0.009], ["Al", -0.608, 13.069, -0.005], ["Al", -3.08, 7.841, 0.0], ["Sc", 6.777, 0.0, 0.0], ["Al", 8.001, 2.614, 0.005], ["Sc", -1.851, 10.458, 0.009], ["Al", 0.611, 4.502, 0.45], ["Al", 1.845, 7.113, 0.461], ["Al", 3.091, 9.722, 0.461], ["Al", -0.623, 1.876, 0.463], ["Al", 4.326, 12.342, 0.474], ["Al", 5.55, 14.952, 0.484], ["Al", 4.314, 1.162, 0.963], ["Al", 6.773, 6.4, 0.97], ["Sc", -3.069, 14.24, 0.977], ["Sc", 5.538, 3.78, 0.983], ["Al", -4.318, 11.625, 0.994], ["Sc", 8.005, 9.012, 1.002], ["Al", -1.854, 5.678, 1.415], ["Al", 0.62, 10.882, 1.425], ["Al", 1.86, 13.505, 1.426], ["Al", 10.463, 3.041, 1.427], ["Al", -0.62, 8.282, 1.428], ["Al", 9.245, 0.432, 1.438], ["Sc", 1.836, 2.307, 1.917], ["Sc", 4.293, 7.556, 1.94], ["Sc", 6.785, 12.782, 1.954], ["Al", -5.529, 15.372, 1.961], ["Al", 3.083, 4.932, 1.963], ["Al", 5.556, 10.168, 1.979], ["Al", -0.601, 14.678, 2.403], ["Al", -1.825, 12.053, 2.415], ["Al", 9.211, 6.843, 2.415], ["Al", 7.985, 4.218, 2.427], ["Al", -3.087, 9.461, 2.436], ["Al", 6.78, 1.61, 2.443], ["Sc", 3.075, 11.303, 2.826], ["Sc", 0.607, 6.13, 2.847], ["Al", -0.634, 3.482, 2.853], ["Al", 4.325, 13.911, 2.879], ["Sc", 11.699, 0.838, 2.893], ["Al", 1.841, 8.711, 2.895], ["Al", 4.317, 2.718, 3.384], ["Al", 5.567, 5.415, 3.385], ["Al", 3.118, 0.177, 3.408], ["Al", 6.749, 7.972, 3.429], ["Al", -4.302, 13.188, 3.438], ["Al", 7.964, 10.677, 3.529], ["Sc", 10.418, 4.668, 3.777], ["Sc", 1.862, 15.112, 3.83], ["Al", 0.65, 12.473, 3.842], ["Al", -1.859, 7.289, 3.847], ["Sc", -0.605, 9.861, 3.862], ["Al", 9.215, 2.038, 3.866], ["Al", 1.796, 3.922, 4.282], ["Al", 0.62, 1.301, 4.33], ["Al", 3.014, 6.592, 4.379], ["Al", 4.283, 9.14, 4.4], ["Al", 5.511, 11.725, 4.434], ["Al", 6.795, 14.252, 4.448], ["Sc", -1.764, 13.658, 4.768], ["Sc", 9.241, 8.47, 4.807], ["Al", -3.022, 11.081, 4.818], ["Sc", 6.8, 3.226, 4.891], ["Al", 8.023, 5.835, 4.921], ["Al", 5.613, 0.6, 4.921], ["Al", -0.669, 5.121, 5.124], ["Al", 11.61, 2.497, 5.194], ["Al", 3.107, 12.956, 5.194], ["Al", 1.939, 10.364, 5.244], ["Al", 4.289, 15.554, 5.336], ["Al", 0.563, 7.716, 5.41], ["Al", 4.192, 4.416, 5.452], ["Al", -4.268, 14.84, 5.697], ["Al", 6.564, 9.492, 5.773], ["Sc", 5.51, 6.869, 5.926], ["Sc", 3.093, 1.831, 5.985], ["Al", 10.493, 6.326, 6.211], ["Al", 0.685, 14.018, 6.212], ["Al", -0.583, 11.35, 6.338], ["Al", 9.265, 3.587, 6.364], ["Al", 0.294, 3.031, 6.416], ["Al", 8.175, 0.827, 6.546], ["Al", -1.859, 8.909, 6.648], ["Al", 8.752, 10.649, 6.716], ["Al", 5.271, 13.458, 6.75], ["Sc", 12.977, 0.311, 6.789], ["Al", 3.048, 8.163, 6.791], ["Sc", 1.836, 5.393, 6.837], ["Al", -3.117, 12.83, 7.047], ["Al", -1.674, 15.252, 7.244], ["Al", 8.197, 7.603, 7.293], ["Al", 5.997, 2.109, 7.347], ["Al", 7.838, 13.215, 7.372], ["Al", 3.369, 11.678, 7.484], ["Al", 7.069, 4.93, 7.645], ["Al", -1.139, 5.278, 7.65], ["Al", 1.358, 10.019, 7.729], ["Al", 11.288, 2.453, 7.804], ["Al", 5.996, 11.096, 7.853], ["Al", 4.397, 4.274, 7.971], ["Al", 4.207, 15.638, 8.191], ["Al", 0.403, 7.631, 8.208], ["Al", -4.214, 15.593, 8.317], ["Al", 1.713, 2.708, 8.434], ["Al", 1.936, 14.177, 8.486], ["Al", -0.591, 12.935, 8.49], ["Al", 9.632, 5.182, 8.562], ["Al", 5.507, 8.357, 8.66], ["Al", -3.203, 11.042, 8.853], ["Al", 4.093, 1.723, 9.016], ["Al", 8.008, 9.712, 9.064], ["Al", 3.076, 6.746, 9.14], ["Al", 6.798, 14.608, 9.337], ["Al", 9.14, 2.303, 9.496], ["Al", 4.442, 13.096, 9.513], ["Al", 0.637, 5.24, 9.554], ["Sc", -0.676, 10.06, 9.587], ["Al", 6.706, 0.761, 9.673], ["Al", 1.897, 11.663, 9.685], ["Al", -3.091, 8.424, 9.767], ["Al", 11.755, 3.931, 9.808], ["Al", -1.96, 14.903, 9.973], ["Sc", 7.909, 7.068, 10.042], ["Al", -4.335, 13.383, 10.072], ["Al", 5.528, 5.504, 10.099], ["Al", 6.848, 11.972, 10.294], ["Al", 4.345, 10.436, 10.311], ["Sc", 3.033, 4.119, 10.476], ["Al", 1.859, 8.93, 10.51], ["Sc", 11.661, 1.158, 10.577], ["Al", 0.586, 2.583, 10.742], ["Al", 3.07, 15.283, 10.753], ["Al", -0.665, 7.412, 10.802], ["Al", 7.967, 4.381, 10.973], ["Sc", 0.558, 13.796, 11.019], ["Al", 10.452, 5.968, 11.023], ["Al", -1.893, 12.246, 11.098], ["Al", 5.519, 2.92, 11.238], ["Sc", 9.235, 10.734, 11.413], ["Al", 6.747, 9.277, 11.473], ["Al", 3.01, 1.388, 11.496], ["Sc", 4.317, 7.764, 11.531], ["Al", -5.548, 15.62, 11.581], ["Al", 5.527, 14.15, 11.783], ["Al", 1.831, 6.333, 11.813], ["Al", 3.102, 12.645, 11.922], ["Al", 0.565, 11.101, 12.081], ["Sc", -0.621, 4.818, 12.109], ["Al", 10.427, 3.286, 12.123], ["Sc", 7.979, 1.778, 12.199], ["Al", -1.857, 9.572, 12.241], ["Al", 5.501, 0.294, 12.397], ["Al", 9.212, 8.083, 12.438], ["Al", 6.741, 6.6, 12.578], ["Sc", -3.098, 14.426, 12.607], ["Al", 7.988, 12.976, 12.729], ["Al", 4.294, 5.114, 12.769], ["Sc", 5.543, 11.46, 12.905], ["Al", 1.832, 3.612, 12.988], ["Al", 3.073, 9.968, 12.989], ["Al", -0.676, 2.094, 13.118], ["Al", 10.442, 0.611, 13.201], ["Sc", 0.607, 8.481, 13.235], ["Al", 1.824, 14.81, 13.376], ["Al", -1.879, 6.97, 13.435], ["Sc", 9.191, 5.435, 13.552], ["Al", -0.641, 13.297, 13.565], ["Al", 6.743, 3.932, 13.688], ["Al", -3.088, 11.786, 13.735], ["Al", 7.972, 10.278, 13.893], ["Sc", 4.286, 2.445, 13.907], ["Al", 5.505, 8.786, 14.012], ["Al", 1.821, 0.933, 14.07], ["Al", 3.065, 7.318, 14.195], ["Sc", 6.75, 15.127, 14.225], ["Al", 4.293, 13.633, 14.363], ["Al", 0.608, 5.822, 14.421], ["Sc", 1.824, 12.135, 14.492], ["Al", 11.656, 4.296, 14.569], ["Al", 9.189, 2.783, 14.675], ["Al", -0.637, 10.636, 14.685], ["Al", 6.745, 1.286, 14.844], ["Sc", -3.102, 9.132, 14.847], ["Al", 7.976, 7.619, 14.99], ["Al", -1.868, 15.47, 15.025], ["Sc", 5.516, 6.112, 15.157], ["Al", -4.335, 13.97, 15.181], ["Al", 6.748, 12.468, 15.322], ["Al", 3.06, 4.628, 15.373], ["Al", 4.282, 10.971, 15.467], ["Sc", 0.586, 3.128, 15.513], ["Al", 1.825, 9.481, 15.639], ["Al", 11.665, 1.626, 15.654], ["Sc", 9.208, 0.123, 15.804], ["Al", -0.631, 7.991, 15.833], ["Al", 0.588, 14.307, 15.979], ["Al", 10.445, 6.466, 15.979]], "upper_crystal": {"fills_the_heights_above_A": 16.059, "vectors_A": [[-13.5538, 0.0, 0.0], [6.1608, -15.6828, 0.0], [-4.9287, -3.001, 0.3211]], "atoms_A": [["Sc", 9.213, 0.125, 15.819], ["Al", 6.749, -1.375, 15.979], ["Al", 6.749, 1.287, 14.855], ["Al", 7.981, -0.891, 13.411]]}}, "run_times": ["search for the boundary's low forms, on the learned potentials NEP89, PET-MAD-XS and PET-MAD, 5 runs: 9,296 to 9,411 s each on 32 vCPUs (AMD EPYC).", "anneals by molecular dynamics, and relaxations with a learned potential, and not DFT (388 atoms): 674 s on one shared H100.", "r²SCAN relaxation of a form of the boundary, in our DFT code, 18 runs (388 atoms): 370 to 1,369 s each on 16 vCPUs (AMD EPYC 9755, Intel Xeon 6975P-C, Intel Xeon Platinum 8488C).", "r²SCAN relaxation of the guest in the perfect crystal, in our DFT code (144 atoms): 10 s on one H100.", "r²SCAN single point of the perfect supercell, in our DFT code, 2 runs (144 atoms): 7 to 33 s each on one H100.", "r²SCAN single point of the guest in the perfect crystal, in our DFT code (144 atoms): 40 s on one H100.", "PBEsol relaxation of the bulk, in our DFT code (4 atoms): 6 s on 16 vCPUs (AMD EPYC).", "PBEsol single point of the guest in the perfect crystal, in our DFT code (144 atoms): 26 s on one H100.", "PBEsol single point of the perfect supercell, in our DFT code (144 atoms): 20 s on one H100.", "RPBE relaxation of the bulk, in our DFT code (4 atoms): 6 s on 16 vCPUs (AMD EPYC).", "RPBE single point of the guest in the perfect crystal, in our DFT code (144 atoms): 29 s on one H100.", "RPBE single point of the perfect supercell, in our DFT code (144 atoms): 21 s on one H100.", "r²SCAN single point of the bicrystal with its guests, in our DFT code (388 atoms): 903 s on 32 vCPUs (AMD EPYC).", "r²SCAN single points of the grains' perfect crystals, in our DFT code (4 atoms): 12 s on one H200.", "PBEsol single point of the bicrystal with its guests, in our DFT code (388 atoms): 928 s on 32 vCPUs (Intel Xeon).", "PBEsol single points of the grains' perfect crystals, in our DFT code (4 atoms): 10 s on one H200.", "RPBE single point of the bicrystal with its guests, in our DFT code (388 atoms): 619 s on 32 vCPUs (AMD EPYC 9755).", "RPBE single points of the grains' perfect crystals, in our DFT code (4 atoms): 11 s on one H200.", "r²SCAN single point of the bicrystal, in our DFT code (388 atoms): 55 s on one H100.", "PBEsol single point of the bicrystal, in our DFT code (388 atoms): 31 s on one H100.", "RPBE single point of the bicrystal, in our DFT code (388 atoms): 32 s on one H200.", "r²SCAN transmission in our DFT code, 2 runs (570 atoms): 376 to 378 s each on one H100.", "PBEsol transmission in our DFT code, 2 runs (570 atoms): 240 to 289 s each on one H100.", "LAK transmission in our DFT code, 2 runs (570 atoms): 1,071 to 1,156 s each on one H100."]}